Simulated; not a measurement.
{"formula": "YbSiO2(OH)2", "space_group": "P2_1/c", "property": "relaxed structure and formation energy", "method": {"name": "r²SCAN+rVV10", "program": "our DFT code", "known_error": "On layered crystals in our tests, it missed measured formation enthalpies by 0.08 eV per atom and volumes by 1.9% on average. Its competing phases and elements may have used any of our builds. Put on one zero, their energies agreed within 0.13 meV per atom in nine of ten, but about one magnetic run in fifty ended in another state."}, "notes": ["The hull is built from a list of measured and predicted phases of these elements, in the same method. Most of those were relaxed by a learned potential and then loosely by DFT, which in a few left the potential's cell as it was.", "The formation energy leaves out zero-point energy, which matters with so much hydrogen.", "A label such as H1 counts that element's sites, in the structure's order.", "Our list of phases has no other structure of this formula, so none was compared.", "r²SCAN binds trivalent Yb too weakly, by about 0.6 eV for each Yb atom beyond its usual error, and divalent YbCl₂ by 0.4, in our tests against measurement."], "caution": "Some of these results are doubtful; see the notes after them.", "values": {"formation_energy_eV_per_atom": -2.368, "energy_above_hull_meV_per_atom": 136, "cohesive_energy_eV_per_atom": 5.26, "band_gap_eV": 0.08, "gap_is_direct": true, "least_direct_gap_eV": 0.08, "density_g_per_cm3": 5.18, "volume_Å3_per_atom": 10.7, "magnetic_order": "none", "formation_energy_with_spin_orbit_eV_per_atom": -2.354, "band_gap_with_spin_orbit_eV": 0.0, "states_at_fermi_level_with_spin_orbit_per_eV_per_atom": null, "dimensions_of_bonding": 2, "is_polar": false, "nearest_neighbours_Å": {"H–O": 1.01, "Si–O": 1.61, "Yb–O": 2.33}, "neighbours": {"Yb": "7 O at 2.33 to 2.57 Å", "H1 and H2": "1 O at 1.01 to 1.03 Å, facing 1 O at 1.51 to 1.59 Å (O–H···O 169 to 177°)", "Si": "4 O (2 at 1.61, 1 at 1.64 and 1 at 1.68 Å) [SiO₄ tetrahedron, angles 103 to 118°]", "O1 and O2": "1 H at 1.51 to 1.59 Å (bonded to another atom), 1 Si at 1.61 Å and 2 Yb at 2.33 to 2.54 Å", "O3": "1 H at 1.03 Å, 1 Si at 1.68 Å and 2 Yb at 2.46 and 2.57 Å", "O4": "1 H at 1.01 Å, 1 Si at 1.64 Å and 1 Yb at 2.40 Å"}, "shortest_distances_of_other_pairs_Å": {"Yb–Si": 3.06, "Yb–Yb": 3.9}, "lowest_mixture_of_other_formulas": [{"formula": "Yb2Si2O7", "space_group": "C2/m", "share_of_atoms": 0.688, "formation_energy_eV_per_atom": -3.35, "structure_is_from": "the Materials Project"}, {"formula": "H2O", "space_group": "R-3", "share_of_atoms": 0.188, "formation_energy_eV_per_atom": -1.067, "structure_is_from": "the Materials Project"}, {"formula": "H2", "space_group": "I4/mmm", "share_of_atoms": 0.125, "formation_energy_eV_per_atom": -0.004, "structure_is_from": "the Materials Project"}], "energy_above_that_mixture_meV_per_atom": 136}, "structure": {"cell": {"a": 5.025, "b": 5.925, "c": 11.631, "beta": 98.56}, "sites": [["Yb", "4e", 0.0622, 0.1668, 0.3619], ["H", "4e", 0.3882, 0.7278, 0.4666], ["H", "4e", 0.4907, 0.0755, 0.7553], ["Si", "4e", 0.214, 0.2033, 0.1178], ["O", "4e", 0.0749, 0.718, 0.9479], ["O", "4e", 0.2229, 0.5285, 0.6908], ["O", "4e", 0.2932, 0.0977, 0.7197], ["O", "4e", 0.4094, 0.2258, 0.0172]], "relaxed_in": "r²SCAN+rVV10", "before_relaxation": {"source": "a calculated one from the Open Quantum Materials Database", "space_group": "P2_1/c", "cell": {"a": 4.982, "b": 5.651, "c": 11.313, "beta": 96.5}, "sites": [["Yb", "4e", 0.068, 0.1657, 0.3606], ["H", "4e", 0.3782, 0.734, 0.4741], ["H", "4e", 0.4899, 0.0687, 0.7565], ["Si", "4e", 0.2195, 0.2042, 0.1147], ["O", "4e", 0.0754, 0.7235, 0.9493], ["O", "4e", 0.2343, 0.5376, 0.6923], ["O", "4e", 0.2871, 0.0852, 0.7184], ["O", "4e", 0.4149, 0.2342, 0.0081]]}}, "notes_on_the_results": {"notes": ["DFT reaches this structure both by itself and after a learned potential has taken the relaxation's first steps. No distortion of lower symmetry was looked for, except any that an order of spins or orbitals brings, so the crystal may be unstable against one.", "The values with spin–orbit coupling rest on a further run, with no atom moved. All the others leave it out. In our tests on six compounds, our DFT code and VASP differed by 0.01 eV per atom on average in the coupling's effect on the formation energy. The states vary steeply with energy near the Fermi level, so their average can be far from the density at that level itself.", "With a gap as narrow as this crystal's, r²SCAN+rVV10 can put the wrong valley lowest, as it does in Ge.", "Through its 7 O, Yb shares edges with 3 Yb and 3 Si, and a corner with 1 Si. Through its 4 O, Si shares edges with 3 Yb, and a corner with 1 Yb.", "The strongest bonds, judged by their lengths, form layers, and the shortest contact between those is H–O at 1.51 Å. Between atoms other than H it is O–O at 2.53 Å.", "The formation energy is relative to fcc Yb, H₂ molecules, diamond Si and O₂ molecules.", "No moments survive from a start with parallel spins.", "The band gap is direct, at Γ. r²SCAN puts ytterbium's filled 4f states too high, so the real gap may be much wider than r²SCAN's.", "With spin–orbit coupling it has no gap, as the valence and conduction bands touch."]}, "run_times": {"relaxation_and_ground_state": ["The learned potential PET-MAD, first guess at the structure, which DFT may not use (32 atoms): 18 s on 4 vCPUs (AMD EPYC).", "Our DFT code, r²SCAN+rVV10 single point, 5 runs (32 atoms): from 14 s (84 k-points, light settings) to 30 s (30 k-points, spin-polarised) on 16 vCPUs (Intel Xeon), summing to 1.9 min.", "Our DFT code, r²SCAN+rVV10 relaxation, 4 runs (32 atoms): from 20 s (48 k-points, 6 steps) to 70 s (112 k-points, 10 steps) on 16 vCPUs (Intel Xeon), summing to 2.6 min.", "Our DFT code, r²SCAN+rVV10 single point with band energies, 2 runs (32 atoms, 140 k-points): 31 s (bands at 16 k-points) and 54 s (bands at 209 k-points) on 16 vCPUs (Intel Xeon).", "Our DFT code, r²SCAN+rVV10+SOC single point with band energies (32 atoms, 84 k-points, bands at 15 k-points): 35 s on 16 vCPUs (Intel Xeon).", "Our DFT code, r²SCAN+rVV10+SOC single point with density of states (32 atoms, 60 k-points, 480-point k-mesh for the density of states): 3.0 min on 16 vCPUs (Intel Xeon).", "Together these used 2.5 vCPU-hours."]}}